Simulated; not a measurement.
{"material": "NiSi₂ on ZnTe(001)", "family": "semiconductors under one contact", "design": {"semiconductor": "ZnTe", "face": "(001)", "contact": "NiSi2"}, "name": "NiSi₂ on ZnTe(001)", "semiconductor": "ZnTe", "semiconductor_face": "(001)", "contact": "NiSi2", "contact_structure": "fluorite type", "contact_space_group": "Fm-3m", "spin": "none, so any magnetic order is left out", "terminating_element": null, "segregated_element": null, "method": "Periodic cells of alternating semiconductor and contact, each with two interfaces and its own orientation of the contact, which takes the strain. The learned potential PET-MAD chose each cell's endings and arrangement. Our DFT code then relaxed all but the semiconductor's middle in r²SCAN (PAW, 480 eV). A barrier joins r²SCAN's Fermi level to the bulk's HSE06 band edges through the electrostatic potential in that middle, with spin–orbit coupling in the valence edge. It and the interface energy are means of the cell's two interfaces. The interface energy is against the bulk semiconductor and the strained contact, whose strain energy is the learned potential's, at the chemical potentials given, which are in the middle of any range that is left free, and against the pure element for any added atoms. That with no reservoir has each cell at the potentials that favour it least, of those that the two crystals allow. A relaxation has settled once its forces are under 0.12 eV/Å and the next step promises under 0.03 eV, or once they are under 0.35 eV/Å and two steps have gained under 0.03 eV.", "check_against_measurements": {"summary": "The calculated electron barriers were compared with 84 published values, for cleanly laid metals and a few silicides on 16 semiconductors, and their difference between two semiconductors under one contact was 0.42 eV off (root mean square), or 0.38 eV without two partly finished cases. Diamond, SiC, GaN and ZnO were then set aside, as their barriers had been 0.6 to 1.2 eV off in separate checks of changing the contact, and on the other eleven it was 0.30 eV off, against 0.58 eV for predicting none, with barriers that were 0.16 eV too low on average, and nearly 0.4 eV on ZnS, ZnTe and CdTe. The difference between two contacts on one III–V crystal was worse than predicting none, and so was that between two nitrides or other such compounds on Si or Ge. On Ge, counting a later comparison, six of the seven contacts that were calculated under 0.35 eV measure 0.49 to 0.60. The ordered alloys, InAs, GaSb, AlSb, AlP, BP, BAs, BeTe, CdSe, the polar faces of CdS, compound contacts on any of these but Si and Ge, hole barriers, interface energies and the effect of changing the face are unchecked.", "properties": {"electron barrier": {"bar": "missed, with an error in a change of 0.42 eV, against a bar of 0.40 and 1.50 for predicting no change, once two partly finished cases are counted", "least_change_taken_as_resolved": "0.45 eV"}}, "failed": {"a barrier's change between two contacts on one III–V crystal": "an error in a change of 0.22 eV, against a bar of 0.40 and 0.17 for predicting no change", "a barrier's change between two nitrides or other such compounds on Si or Ge": "an error in a change of 0.36 eV, against a bar of 0.40 and 0.26 for predicting no change"}}, "notes": ["with one cell, the barrier is that of the arrangement found, and another search could give a different one", "every interface is clean and at 0 K; the search lets the outer 3 to 4 Å of each crystal mix, which for a reactive metal can take up most or all of the contact, as that may be only 11 Å thick", "the search is short and can miss the lowest arrangement, and the barriers have no image lowering or band bending", "the k-mesh is shifted to leave out the zone's centre, so states at a band's very edge aren't sampled; a negative barrier means that the Fermi level lies in the band, and its size is rough", "VASP supplied the band edges' small steps from the k-mesh to the true extrema, and the spin–orbit shift"], "caution": "Some of these results are doubtful; see the notes after them.", "electron_barrier_eV": 1.73, "hole_barrier_eV": 0.23, "hse06_band_gap_eV": 1.96, "interface_energy_J_per_m2": 1.02, "interface_energy_with_no_reservoir_J_per_m2": 1.61, "values_are": "means over the cells", "cells_without_a_result": 0, "barrier_standard_error_eV": 0.24, "barrier_standard_error_is": "from the difference between a cell's two interfaces", "chemical_potentials_against_the_elements_eV": {"Zn": -0.57, "Te": -0.57, "Ni": -0.53, "Si": -0.26}, "cells": [{"contact_face": "(100)", "contact_strains_percent": [1.6, 1.6], "area_angstrom2": 74.8, "formula": "Ni31Si50Te32Zn28", "electron_barrier_eV": 1.73, "hole_barrier_eV": 0.23, "interface_energy_J_per_m2": 1.02, "rough_electron_barriers_at_the_semiconductors_upper_and_lower_faces_from_the_field_in_its_middle_eV": [1.97, 1.49], "k_mesh": [4, 4, 1], "largest_force_eV_per_angstrom": 0.042, "relaxation_settled": true, "thickest_mixed_layer_angstrom": 0.0, "contact_atoms": 81, "contact_atoms_over_3.6_angstrom_from_the_semiconductors": 59, "structure_from_the_learned_potential": {"lattice_angstrom": [[8.647, 0.0, 0.0], [0.0, 8.647, 0.0], [0.282, 2.88, 38.26]], "species": ["Ni", "Ni", "Ni", "Ni", "Ni", "Si", "Si", "Si", "Si", "Si", "Si", "Si", "Si", "Si", "Si", "Ni", "Ni", "Ni", "Ni", "Ni", "Ni", "Te", "Te", "Te", "Te", "Zn", "Zn", "Zn", "Zn", "Te", "Te", "Te", "Te", "Zn", "Zn", "Zn", "Zn", "Te", "Te", "Te", "Te", "Zn", "Zn", "Zn", "Zn", "Te", "Te", "Te", "Te", "Zn", "Zn", "Zn", "Zn", "Te", "Te", "Te", "Te", "Zn", "Zn", "Zn", "Zn", "Te", "Te", "Te", "Te", "Zn", "Zn", "Zn", "Zn", "Te", "Te", "Te", "Te", "Zn", "Zn", "Zn", "Te", "Te", "Te", "Te", "Zn", "Ni", "Ni", "Ni", "Ni", "Ni", "Si", "Si", "Si", "Si", "Si", "Si", "Si", "Si", "Si", "Si", "Ni", "Ni", "Ni", "Ni", "Ni", "Si", "Si", "Si", "Si", "Si", "Si", "Si", "Si", "Si", "Si", "Ni", "Ni", "Ni", "Ni", "Ni", "Si", "Si", "Si", "Si", "Si", "Si", "Si", "Si", "Si", "Si", "Ni", "Ni", "Ni", "Ni", "Ni", "Si", "Si", "Si", "Si", "Si", "Si", "Si", "Si", "Si", "Si"], "cartesian_positions_angstrom": [[0.576, 6.042, -14.539], [4.088, 7.707, -14.522], [5.833, 4.287, -14.502], [7.482, 0.782, -14.502], [2.342, 2.553, -14.477], [1.343, 4.327, -13.185], [6.666, 2.53, -13.146], [7.513, 5.202, -13.141], [5.818, 8.505, -13.127], [3.31, 0.774, -13.115], [4.195, 3.373, -13.1], [0.493, 1.673, -13.096], [2.334, 6.864, -13.11], [4.872, 5.979, -13.07], [8.398, 7.724, -13.033], [1.533, 0.02, -12.022], [3.114, 5.051, -12.031], [2.314, 2.583, -11.963], [8.298, 3.451, -11.949], [5.054, 1.606, -11.927], [6.612, 6.811, -11.811], [6.777, 4.684, -10.137], [6.213, 0.095, -10.074], [2.346, 4.06, -9.85], [1.954, 8.248, -9.662], [4.586, 4.248, -8.483], [0.113, 4.493, -8.421], [8.431, 0.149, -8.42], [4.19, 8.56, -8.391], [4.354, 6.39, -6.886], [4.362, 2.109, -6.9], [-0.029, 6.595, -6.846], [-0.031, 2.289, -6.902], [6.486, 2.162, -5.35], [6.486, 6.486, -5.35], [2.162, 2.162, -5.35], [2.162, 6.486, -5.35], [6.486, 4.324, -3.822], [6.486, 8.647, -3.822], [2.162, 4.324, -3.822], [2.162, 8.647, -3.822], [0.0, 0.0, -2.293], [0.0, 4.324, -2.293], [4.324, 0.0, -2.293], [4.324, 4.324, -2.293], [0.0, 2.162, -0.764], [0.0, 6.486, -0.764], [4.324, 2.162, -0.764], [4.324, 6.486, -0.764], [2.162, 6.486, 0.764], [2.162, 2.162, 0.764], [6.486, 6.486, 0.764], [6.486, 2.162, 0.764], [2.162, 8.647, 2.293], [2.162, 4.324, 2.293], [6.486, 8.647, 2.293], [6.486, 4.324, 2.293], [4.324, 4.324, 3.822], [4.324, 0.0, 3.822], [8.647, 4.324, 3.822], [8.647, 0.0, 3.822], [4.324, 6.486, 5.35], [4.324, 2.162, 5.35], [8.647, 6.486, 5.35], [8.647, 2.162, 5.35], [6.474, 2.272, 6.89], [6.493, 6.365, 6.855], [2.169, 2.259, 6.918], [2.15, 6.381, 6.906], [6.352, 8.612, 8.283], [6.793, 4.348, 8.452], [2.017, 8.63, 8.39], [2.09, 4.329, 8.546], [4.481, 4.311, 9.552], [8.447, 0.128, 9.816], [4.171, 8.498, 9.854], [4.883, 2.055, 11.05], [4.306, 6.312, 11.5], [0.38, 2.239, 11.636], [8.278, 7.076, 11.814], [2.782, 3.352, 11.993], [6.112, 7.025, 13.288], [2.675, 5.471, 13.336], [0.798, 0.22, 13.334], [7.852, 3.65, 13.419], [4.335, 1.962, 13.466], [5.228, 0.188, 14.485], [0.931, 4.607, 14.521], [2.593, 1.06, 14.528], [1.767, 7.178, 14.529], [3.462, 3.711, 14.546], [7.753, 7.979, 14.558], [6.073, 2.83, 14.562], [6.944, 5.346, 14.573], [4.38, 6.303, 14.586], [0.026, 1.93, 14.598], [1.73, 2.837, 15.931], [0.018, 6.304, 15.933], [6.944, 1.075, 15.941], [5.192, 4.561, 15.969], [3.494, 8.007, 15.953], [2.612, 1.099, 17.186], [7.804, 8.009, 17.221], [4.344, 6.288, 17.227], [0.883, 4.569, 17.195], [6.07, 2.814, 17.196], [6.943, 5.422, 17.205], [3.463, 3.69, 17.21], [0.017, 1.956, 17.219], [5.212, 0.227, 17.197], [1.754, 7.154, 17.195], [7.798, 3.693, 18.529], [4.339, 1.96, 18.532], [0.9, 0.232, 18.541], [6.078, 7.145, 18.546], [2.605, 5.42, 18.536], [0.03, 1.969, 19.845], [5.202, 0.228, 19.842], [1.754, 7.147, 19.852], [6.942, 5.417, 19.854], [3.478, 3.694, 19.849], [4.339, 6.288, 19.852], [0.883, 4.555, 19.849], [6.065, 2.833, 19.841], [2.62, 1.1, 19.857], [7.812, 8.01, 19.846], [5.202, 4.564, 21.17], [1.756, 2.837, 21.173], [6.938, 1.098, 21.138], [3.481, 8.011, 21.176], [0.028, 6.274, 21.177], [6.068, 2.811, 22.462], [2.617, 1.104, 22.495], [7.807, 8.033, 22.463], [4.354, 6.284, 22.513], [0.888, 4.554, 22.523], [1.748, 7.154, 22.497], [6.938, 5.415, 22.493], [3.483, 3.698, 22.513], [0.008, 1.983, 22.485], [5.22, 0.217, 22.491]]}, "structure_relaxed_in_r2scan": {"lattice_angstrom": [[8.647, 0.0, 0.0], [0.0, 8.647, 0.0], [0.299, 2.875, 38.239]], "species": ["Ni", "Ni", "Ni", "Ni", "Ni", "Si", "Si", "Si", "Si", "Si", "Si", "Si", "Si", "Si", "Si", "Ni", "Ni", "Ni", "Ni", "Ni", "Ni", "Te", "Te", "Te", "Te", "Zn", "Zn", "Zn", "Zn", "Te", "Te", "Te", "Te", "Zn", "Zn", "Zn", "Zn", "Te", "Te", "Te", "Te", "Zn", "Zn", "Zn", "Zn", "Te", "Te", "Te", "Te", "Zn", "Zn", "Zn", "Zn", "Te", "Te", "Te", "Te", "Zn", "Zn", "Zn", "Zn", "Te", "Te", "Te", "Te", "Zn", "Zn", "Zn", "Zn", "Te", "Te", "Te", "Te", "Zn", "Zn", "Zn", "Te", "Te", "Te", "Te", "Zn", "Ni", "Ni", "Ni", "Ni", "Ni", "Si", "Si", "Si", "Si", "Si", "Si", "Si", "Si", "Si", "Si", "Ni", "Ni", "Ni", "Ni", "Ni", "Si", "Si", "Si", "Si", "Si", "Si", "Si", "Si", "Si", "Si", "Ni", "Ni", "Ni", "Ni", "Ni", "Si", "Si", "Si", "Si", "Si", "Si", "Si", "Si", "Si", "Si", "Ni", "Ni", "Ni", "Ni", "Ni", "Si", "Si", "Si", "Si", "Si", "Si", "Si", "Si", "Si", "Si"], "cartesian_positions_angstrom": [[0.553, 6.048, -14.56], [4.075, 7.718, -14.525], [5.829, 4.297, -14.52], [7.454, 0.779, -14.511], [2.32, 2.552, -14.468], [1.322, 4.346, -13.183], [6.645, 2.536, -13.153], [7.5, 5.208, -13.143], [5.799, 8.503, -13.12], [3.281, 0.77, -13.108], [4.186, 3.395, -13.107], [0.472, 1.667, -13.092], [2.309, 6.871, -13.139], [4.873, 5.987, -13.076], [8.372, 7.723, -13.051], [1.503, 0.014, -12.011], [3.102, 5.06, -12.048], [2.308, 2.601, -11.966], [8.277, 3.451, -11.958], [5.024, 1.61, -11.931], [6.605, 6.817, -11.797], [6.809, 4.696, -10.144], [6.222, 0.138, -10.103], [2.384, 4.071, -9.858], [1.98, 8.089, -9.686], [4.615, 4.245, -8.475], [0.143, 4.501, -8.421], [8.483, 0.162, -8.452], [4.202, 8.562, -8.405], [4.359, 6.393, -6.891], [4.364, 2.106, -6.904], [-0.029, 6.602, -6.848], [-0.023, 2.286, -6.916], [6.486, 2.162, -5.35], [6.486, 6.486, -5.35], [2.162, 2.162, -5.35], [2.162, 6.486, -5.35], [6.486, 4.324, -3.822], [6.486, 8.647, -3.822], [2.162, 4.324, -3.822], [2.162, 8.647, -3.822], [0.0, 0.0, -2.293], [0.0, 4.324, -2.293], [4.324, 0.0, -2.293], [4.324, 4.324, -2.293], [0.0, 2.162, -0.764], [0.0, 6.486, -0.764], [4.324, 2.162, -0.764], [4.324, 6.486, -0.764], [2.162, 6.486, 0.764], [2.162, 2.162, 0.764], [6.486, 6.486, 0.764], [6.486, 2.162, 0.764], [2.162, 8.647, 2.293], [2.162, 4.324, 2.293], [6.486, 8.647, 2.293], [6.486, 4.324, 2.293], [4.324, 4.324, 3.822], [4.324, 0.0, 3.822], [8.647, 4.324, 3.822], [8.647, 0.0, 3.822], [4.324, 6.486, 5.35], [4.324, 2.162, 5.35], [8.647, 6.486, 5.35], [8.647, 2.162, 5.35], [6.474, 2.286, 6.891], [6.493, 6.361, 6.846], [2.171, 2.273, 6.918], [2.152, 6.382, 6.898], [6.334, 8.607, 8.279], [6.799, 4.36, 8.458], [2.029, 8.635, 8.389], [2.087, 4.342, 8.549], [4.482, 4.323, 9.529], [8.438, 0.084, 9.778], [4.162, 8.51, 9.882], [4.882, 2.076, 11.047], [4.288, 6.296, 11.529], [0.385, 2.222, 11.668], [8.291, 7.094, 11.837], [2.769, 3.315, 11.999], [6.125, 7.01, 13.293], [2.668, 5.467, 13.358], [0.83, 0.214, 13.343], [7.878, 3.67, 13.436], [4.36, 1.948, 13.479], [5.238, 0.168, 14.509], [0.938, 4.623, 14.566], [2.606, 1.058, 14.559], [1.773, 7.184, 14.56], [3.44, 3.69, 14.554], [7.76, 7.992, 14.56], [6.084, 2.839, 14.585], [6.945, 5.36, 14.612], [4.382, 6.307, 14.586], [0.04, 1.925, 14.598], [1.722, 2.826, 15.949], [0.019, 6.327, 15.955], [6.956, 1.08, 15.949], [5.173, 4.566, 15.968], [3.506, 7.996, 15.977], [2.617, 1.092, 17.201], [7.808, 8.024, 17.243], [4.343, 6.283, 17.248], [0.878, 4.572, 17.208], [6.062, 2.824, 17.194], [6.936, 5.426, 17.21], [3.456, 3.684, 17.22], [0.022, 1.952, 17.241], [5.219, 0.226, 17.209], [1.761, 7.156, 17.218], [7.787, 3.699, 18.527], [4.338, 1.957, 18.535], [0.912, 0.228, 18.565], [6.08, 7.142, 18.554], [2.601, 5.414, 18.547], [0.03, 1.977, 19.836], [5.197, 0.225, 19.835], [1.759, 7.141, 19.857], [6.94, 5.417, 19.854], [3.476, 3.69, 19.845], [4.334, 6.291, 19.85], [0.876, 4.549, 19.843], [6.058, 2.839, 19.832], [2.628, 1.1, 19.862], [7.815, 8.003, 19.847], [5.195, 4.568, 21.147], [1.753, 2.84, 21.155], [6.932, 1.104, 21.101], [3.487, 8.009, 21.167], [0.031, 6.262, 21.157], [6.063, 2.812, 22.433], [2.621, 1.106, 22.477], [7.811, 8.034, 22.43], [4.356, 6.289, 22.505], [0.881, 4.544, 22.517], [1.748, 7.153, 22.486], [6.938, 5.412, 22.472], [3.482, 3.699, 22.502], [0.0, 1.984, 22.455], [5.226, 0.224, 22.472]]}}], "notes_on_the_results": {"notes": ["in cell 1 the two interfaces together are rich in the semiconductor's anions, as the search could choose among a face's endings and add atoms; a real contact with fewer to draw on could have another barrier", "the search could add or remove atoms at the chemical potentials given, as if from a reservoir, and the interface energy includes what that gained; had the two crystals been their only source, with pure elements left over, the same cells would give 1.61 J/m², or less if those elements reacted in turn", "the calculated gap is 0.2 to 0.4 eV narrower than the measured one"]}, "run_times": ["structure search with the learned potential PET-MAD (141 atoms): 1,054 s on 16 vCPUs (AMD EPYC).", "r²SCAN relaxation in our DFT code (141 atoms): 142 s on 16 vCPUs (AMD EPYC).", "r²SCAN single point in our DFT code (141 atoms): 891 s on 16 vCPUs (AMD EPYC)."]}